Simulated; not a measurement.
{"formula": "Sc6TcTl2", "space_group": "P-62m", "property": "optical response and colour of a metal", "method": {"name": "r²SCAN", "program": "dft", "known_error": "In our tests on 21 metals, its reflectance near 633 nm missed the measured one by 4 percentage points in the median, but by 19 to 28 in copper, TiN and AuAl₂, and in an earlier test by 38 in VN."}, "notes": ["The spectrum is that of independent particles, without local fields or spin–orbit coupling. The free electrons' damping isn't calculated, but taken as 0.1 eV. The transitions between bands are smeared by 0.1 eV, and their lifetimes, which would smooth peaks and dips, are left out.", "A reflectance is a flat surface's at normal incidence, and the colour is that of its mirror reflection in daylight. They and ε are means over polarisations. The film is free-standing and has that mean ε, and the sunlight is AM1.5G. The sphere is far smaller than the wavelength, and a value for a range is a mean over photon energy. The dip is the lowest clear local minimum from 390 to 750 nm, and its place is only rough.", "These are the figures of the magnetic order that is given, and can change much with that order. The plasma energy and colour can be far off if the moments are false.", "The lowest plasmon is taken as the first energy at which ε₁ rises through zero with an ε₂ under 2, or under 5 if that zero is sharp. The strongest peak of energy loss can lie far higher. Over 8 eV ε₁ often grazes zero, so the plasmon can be many eV wide, and another zero could have counted. Its energy hasn't been tested against measurement."], "caution": "The crystal's structure or ground state is in some doubt; see the notes after the results.", "structure": {"cell": {"a": 7.953, "c": 3.72}, "sites": [["Sc", "3f", 0.3883, 0, 0], ["Sc", "3g", 0.7586, 0, 0.5], ["Tc", "1a", 0, 0, 0], ["Tl", "2d", "1/3", "2/3", 0.5]], "relaxed_in": "r²SCAN", "starting_structure": "a calculated one from the Open Quantum Materials Database"}, "values": {"unscreened_plasma_energy_of_free_electrons_eV": 2.2, "least_unscreened_plasma_energy_over_polarisations_eV": 1.27, "polarisation_of_plasmon_and_onset": "along c", "lowest_plasmon_eV": 13.11, "interband_onset_eV": null, "reflectance_percent": {"450 nm": 47, "550 nm": 42, "633 nm": 47, "650 nm": 51}, "permittivity_at_633_nm": {"ε1": -0.91, "ε2": 12}, "dip_in_reflectance": {"wavelength_nm": 580, "reflectance_percent": 40}, "interband_ε2": {"0.5 eV": 69, "0.75 eV": 45, "1 eV": 32, "1.25 eV": 25, "1.5 eV": 20, "2 eV": 11, "3 eV": 13, "5 eV": 8.2}, "plasmonic_quality_−ε1/ε2_at_633_nm": 0.08, "colour_CIELAB": {"L*": 71, "a*": 2, "b*": -4, "C*": 5}, "sunlight_absorbed_by_an_opaque_piece_percent": 46, "daylight_through_a_10_nm_film_percent": 33, "width_of_hyperbolic_range_eV": 0.0, "absorption_of_a_small_sphere_in_water_um2_per_um3": {"400 to 700 nm": 16, "700 to 1350 nm": 6.2}, "mean_interband_ε2_from_800_to_2500_nm": 36}, "ground_state": {"method": "r²SCAN", "program": "dft", "energy_above_hull_meV_per_atom": 1, "magnetic_order": "ferrimagnetic"}, "notes_on_the_results": {"notes": ["The free electrons' plasma energy is 2.20 eV (1.3 across c and 3.4 along c). The plasmon is given for light polarised along c, where the crystal conducts best. That polarisation's ε₁ first rises through zero at 2.00 eV, but with an ε₂ of 8.6 that is too damped to count as a plasmon. The lowest zero that is sharp, or has little loss, is the plasmon at 13.11 eV.", "Up to 8 eV, the mean ε₂ of the transitions between bands has a local peak of 16 at 2.8 eV. For light polarised along c, the ε₂ of the transitions between bands is already over 1 at 0.3 eV, the lowest energy that is looked at, so no onset is given. A clear window, in which it stays under 1 just above the plasmon, is looked for only where the plasmon lies under 5 eV.", "At 633 nm, depending on the polarisation, it reflects 48% across c and 43% along c, a contrast of 5 points.", "Between 0.5 and 5 eV, a small sphere of it in water absorbs with its most prominent peak at 1.98 eV, where its cross-section for each volume is 17 μm² per μm³ and ε is −0.47 + 8.8i for the polarisation that absorbs most. By 5 eV that cross-section has risen further, to 63. The sphere's plasmon needs ε₁ near −3.5 and a small ε₂.", "From 0.3 eV, the lowest energy that is looked at, to 1.15 eV, ε₁ is negative for one polarisation and positive for another, and that is the widest of several such stretches. But to count as hyperbolic it has to be larger in size than ε₂ in both, and no such range is 0.05 eV wide. Within that stretch it comes nearest at 0.30 eV, where ε is 37 + 72i across c and −75 + 145i along c.", "The remaining notes are on the crystal's structure and ground state.", "DFT often gives a metal weak moments that the real one lacks, so this one's may not be real."]}, "run_times": {"this_property": ["r²SCAN single point with independent-particle optics (9 atoms, 637 k-points, 149 bands, k·p interpolation between the k-points, spin-polarised): 2.0 min on 16 vCPUs (Intel Xeon)."]}}